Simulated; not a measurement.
{"formula": "Sr6CaZr(BO3)6", "space_group": "R-3", "property": "surface energy and band edges", "of": {"face": "(3 -2 -1 2)", "termination": "O, with O at 0.28 Å beneath it as cut"}, "method": {"name": "r²SCAN on a slab, with HSE06 for the band edges that are marked so", "program": "dft", "known_error": "In our tests on ten faces, ionisation energies were on average 0.4 eV off in HSE06 and 0.8 in r²SCAN, and up to 1.1 and 1.7 too low (MgO), and seven faces' affinities 0.3 and 0.4 eV off on average, and up to 0.9 and 1.2; the surface energy is untested."}, "notes": ["The band edges are the crystal's own, and leave out the face's states in the gap.", "The cut isn't flat, but goes round some atoms.", "The cut breaks 14.9 Sr–O (2.48 to 2.93 Å), 1.5 B–O (1.41 Å), 1.5 Ca–O (2.37 Å) and 1.5 Zr–O (2.08 Å) bonds per nm², for the two new faces together.", "The slab is bare and stoichiometric. A learned potential (PET-OMat) chose its cut and starting positions, from which r²SCAN relaxed it, with its middle held. A reconstruction may have been missed.", "The remaining notes are on the crystal's structure and ground state.", "The gap in r²SCAN is typically 20 to 30% too narrow, by our tests."], "caution": "Some of these results are doubtful; see the notes after them.", "values": {"surface_energy_J_per_m2": 0.81, "ionisation_energy_eV": 6.19, "electron_affinity_eV": 1.32, "ionisation_energy_hse06_eV": 7.02, "electron_affinity_hse06_eV": 0.93, "gap_at_face_eV": 4.37, "filled_surface_states_above_valence_top_eV": 0.37, "empty_surface_states_below_conduction_bottom_eV": 0.12, "tensile_surface_stress_averaged_over_directions_N_per_m": 0.3, "outer_atoms_move_out_from_slab_middle_A": {"O": -0.66}}, "structure": {"cell": {"a": 12.298, "c": 9.349}, "sites": [["Sr", "18f", 0.0365, 0.4664, 0.3133], ["Ca", "3a", 0, 0, 0], ["Zr", "3b", 0, 0, 0.5], ["B", "18f", 0.0598, 0.1968, 0.2371], ["O", "18f", 0.006, 0.264, 0.1906], ["O", "18f", 0.0353, 0.8673, 0.1531], ["O", "18f", 0.0449, 0.1601, 0.3819]], "relaxed_in": "r²SCAN", "starting_structure": "a calculated one from the Materials Cloud three-dimensional crystals database, as copied in the data set Massive Atomic Diversity", "slab": {"atoms": 192, "thickness_A": 18.3, "surface_cell": {"a": 9.45, "b": 14.54, "gamma": 103.0}}}, "ground_state": {"method": "r²SCAN", "program": "dft", "energy_above_hull_meV_per_atom": 0, "magnetic_order": "none"}, "notes_on_the_results": {"notes": ["Relaxing forms new B–O bonds of 1.44 Å in place of severed ones.", "It moves B atoms by up to 1.0 Å, so the values are of a face that has rearranged, and may no longer end as it was cut.", "The lowest of the face's empty states lies only 1.44 eV under the vacuum level, and so may reach well outside the face."]}, "run_times": {"this_property": ["The learned potential PET-OMat, first guess at the structure, which DFT may not use (32 atoms): 16 s on 4 vCPUs (AMD EPYC).", "The learned potential PET-OMat, screening and relaxations of candidate slabs, 4 runs: from 7.3 min (at most 128 atoms, 1 face) to 20 min (at most 128 atoms, 12 faces) on 16 vCPUs (AMD EPYC), summing to 46 min.", "r²SCAN relaxation in a fixed cell, 6 runs (cell with vacuum): from 47 s (64 atoms, 6 k-points, 11 steps) to 3.7 min (192 atoms, 4 k-points, 7 steps) on 16 vCPUs (AMD EPYC), summing to 11 min.", "r²SCAN single point, 9 runs (cell with vacuum): from 20 s (64 atoms, 4 k-points) to 1.9 min (192 atoms, 6 k-points) on 16 vCPUs (AMD EPYC), summing to 8.0 min.", "r²SCAN single point, 3 runs (32 atoms): from 15 s (36 k-points) to 32 s (48 k-points) on 4 vCPUs (AMD EPYC), summing to 64 s.", "r²SCAN single point with band energies, 2 runs (cell with vacuum): 91 s (96 atoms, 9 k-points, bands at 17 k-points) and 4.4 min (192 atoms, 6 k-points, bands at 14 k-points) on 16 vCPUs (AMD EPYC).", "r²SCAN single point with band energies (32 atoms, 3×3×3 k-mesh, bands at 1 k-point): 8 s on 4 vCPUs (AMD EPYC).", "HSE06 single point with band energies (32 atoms, 3×3×3 k-mesh, bands at 1 k-point): 37 s on 16 vCPUs (AMD EPYC).", "HSE06 single point, 3 runs (cell with vacuum): from 65 s (64 atoms, 4 k-points) to 2.5 min (128 atoms, 2 k-points) on 16 vCPUs (AMD EPYC), summing to 4.9 min.", "r²SCAN single point with band energies (96 atoms, 9 k-points, bands at 20 k-points, cell with vacuum): 1.8 min on 16 vCPUs (AMD EPYC).", "r²SCAN single point (64 atoms, 4 k-points, cell with vacuum): 18 s on 16 vCPUs (AMD EPYC).", "Together these used 21 vCPU-hours.", "These runs were for 3 cuts of its faces together."]}}